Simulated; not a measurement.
{"series": "Core levels after adsorption of ethyl compounds, EtX, on Mo(110), with half a layer of O in threefold hollows (2×1)", "what_changes": "the head group X", "about": "These values are gathered from the members' own records, and the series may have further members that aren't given here. A pair of members is compared in the methods that have both. The methods disagree on it if two put it in opposite orders, each by more than any stated margin, and it's otherwise too close to tell if one is within that margin. Signs are counted likewise. A percentage is null where the mean size is within the margin. Agreement between methods doesn't show that they're right.", "quantities": [{"quantity": "O 1s binding energy from the Fermi level, in eV", "methods_and_checks": ["Plane-wave PAW DFT in VASP 6.6.1, as the difference of total energies with and without a core hole, corrected on a surface for the hole's periodic images. Each functional takes the same structure, which r²SCAN+rVV10 in our DFT code relaxed, mostly from a learned potential's proposal. Each element's binding energies are tied to one measured line, so the functionals' agreement on their size shows little, and it's their changes between members that test them. The runs have a frozen core, and on our test molecules r²SCAN's 2p shifts of Al, Si, P and S were on average 6 to 7% larger than all-electron PySCF's, by up to 0.6 eV, and some metals' were off by as large a share or more. A small shift whose initial- and final-state parts nearly cancel can be off by a larger one. A member with unlike atoms of an element gives the sort that its note names. Unless the quantity names an element, that atom can be of another element from one member to the next, as the one that binds comes first. Outside metals each face has its own zero, its vacuum level, so a change of binding energy between faces includes that of their potentials, and spectra wouldn't show it as it stands. Members can differ in their site and coverage, and their own records have the known errors."], "members": [{"member": "EtOH", "note": "1s of O in EtOH, bonded to H and C, and to 2 Mo of the surface", "r²SCAN": 533.88, "RPBE": 533.83, "PBEsol": 533.88}, {"member": "EtCOOH", "note": "1s of O in EtCOOH, bonded to C, and to 2 Mo of the surface; its sort is unchecked against measurements", "r²SCAN": 532.91, "RPBE": 532.78, "PBEsol": 532.94}], "agreement": {"margin": 0.1, "all methods": {"on_each_member's_sign": {"agree": 2, "disagree": 0}, "on_each_pair's_order": {"agree": 1, "disagree": 0}}, "RPBE against r²SCAN": {"on_each_member's_sign": {"agree": 2, "disagree": 0}, "on_each_pair's_order": {"agree": 1, "disagree": 0}, "mean_difference": -0.09, "mean_absolute_difference_as_percent_of_the_mean_size": 0.0, "mean_absolute_difference_in_changes_between_members_as_percent_of_their_mean_size": 8.2}, "PBEsol against r²SCAN": {"on_each_member's_sign": {"agree": 2, "disagree": 0}, "on_each_pair's_order": {"agree": 1, "disagree": 0}, "mean_difference": 0.015, "mean_absolute_difference_as_percent_of_the_mean_size": 0.0, "mean_absolute_difference_in_changes_between_members_as_percent_of_their_mean_size": 3.1}}}, {"quantity": "shift of the named atom's line from the free molecule's, in eV", "methods_and_checks": ["Plane-wave PAW DFT in VASP 6.6.1, as the difference of total energies with and without a core hole, corrected on a surface for the hole's periodic images. Each functional takes the same structure, which r²SCAN+rVV10 in our DFT code relaxed, mostly from a learned potential's proposal. Each element's binding energies are tied to one measured line, so the functionals' agreement on their size shows little, and it's their changes between members that test them. The runs have a frozen core, and on our test molecules r²SCAN's 2p shifts of Al, Si, P and S were on average 6 to 7% larger than all-electron PySCF's, by up to 0.6 eV, and some metals' were off by as large a share or more. A small shift whose initial- and final-state parts nearly cancel can be off by a larger one. A member with unlike atoms of an element gives the sort that its note names. Unless the quantity names an element, that atom can be of another element from one member to the next, as the one that binds comes first. Outside metals each face has its own zero, its vacuum level, so a change of binding energy between faces includes that of their potentials, and spectra wouldn't show it as it stands. Members can differ in their site and coverage, and their own records have the known errors."], "members": [{"member": "EtOH", "note": "1s of O in EtOH, bonded to H and C, and to 2 Mo of the surface; counted from free EtOH's O bonded to H and C", "r²SCAN": 0.21, "RPBE": 0.0, "PBEsol": 0.2}, {"member": "EtSH", "note": "2p3/2 of S in EtSH, bonded to H and C, and to 2 Mo of the surface; counted from free EtSH's S bonded to H and C; its sort is unchecked against measurements", "r²SCAN": -0.2, "RPBE": -0.39, "PBEsol": -0.18}, {"member": "EtCOOH", "note": "1s of O in EtCOOH, bonded to C, and to 2 Mo of the surface; counted from free EtCOOH's O bonded to C; its sort is unchecked against measurements", "r²SCAN": -0.06, "RPBE": -0.27, "PBEsol": -0.03}, {"member": "EtI", "note": "3d5/2 of I in EtI, bonded to C, and to 2 Mo of the surface; counted from free EtI's I bonded to C; its sort is unchecked against measurements", "r²SCAN": -0.69, "RPBE": -0.91, "PBEsol": -0.73}], "agreement": {"margin": 0.1, "all methods": {"on_each_member's_sign": {"agree": 2, "disagree": 0, "too_close_to_tell": 2}, "on_each_pair's_order": {"agree": 6, "disagree": 0}}, "RPBE against r²SCAN": {"on_each_member's_sign": {"agree": 2, "disagree": 0, "too_close_to_tell": 2}, "on_each_pair's_order": {"agree": 6, "disagree": 0}, "mean_difference": -0.208, "mean_absolute_difference_as_percent_of_the_mean_size": 71.6, "mean_absolute_difference_in_changes_between_members_as_percent_of_their_mean_size": 3.2}, "PBEsol against r²SCAN": {"on_each_member's_sign": {"agree": 3, "disagree": 0, "too_close_to_tell": 1}, "on_each_pair's_order": {"agree": 6, "disagree": 0}, "mean_difference": 0.0, "mean_absolute_difference_as_percent_of_the_mean_size": 8.6, "mean_absolute_difference_in_changes_between_members_as_percent_of_their_mean_size": 8.5}}}, {"quantity": "C 1s binding energy from the Fermi level, in eV", "methods_and_checks": ["Plane-wave PAW DFT in VASP 6.6.1, as the difference of total energies with and without a core hole, corrected on a surface for the hole's periodic images. Each functional takes the same structure, which r²SCAN+rVV10 in our DFT code relaxed, mostly from a learned potential's proposal. Each element's binding energies are tied to one measured line, so the functionals' agreement on their size shows little, and it's their changes between members that test them. The runs have a frozen core, and on our test molecules r²SCAN's 2p shifts of Al, Si, P and S were on average 6 to 7% larger than all-electron PySCF's, by up to 0.6 eV, and some metals' were off by as large a share or more. A small shift whose initial- and final-state parts nearly cancel can be off by a larger one. A member with unlike atoms of an element gives the sort that its note names. Unless the quantity names an element, that atom can be of another element from one member to the next, as the one that binds comes first. Outside metals each face has its own zero, its vacuum level, so a change of binding energy between faces includes that of their potentials, and spectra wouldn't show it as it stands. Members can differ in their site and coverage, and their own records have the known errors."], "members": [{"member": "EtOH", "note": "1s of C in EtOH, bonded to 2 H, O and C", "r²SCAN": 286.86, "RPBE": 286.77, "PBEsol": 286.72}, {"member": "EtSH", "note": "1s of C in EtSH, bonded to 2 H, C and S; its sort is unchecked against measurements", "r²SCAN": 285.45, "RPBE": 285.43, "PBEsol": 285.43}, {"member": "EtCOOH", "note": "1s of C in EtCOOH, bonded to 2 O and C; its sort is unchecked against measurements", "r²SCAN": 287.55, "RPBE": 287.32, "PBEsol": 287.48}, {"member": "EtI", "note": "1s of C in EtI, bonded to 2 H, C and I; its sort is unchecked against measurements", "r²SCAN": 284.63, "RPBE": 284.59, "PBEsol": 284.65}], "agreement": {"margin": 0.1, "all methods": {"on_each_member's_sign": {"agree": 4, "disagree": 0}, "on_each_pair's_order": {"agree": 6, "disagree": 0}}, "RPBE against r²SCAN": {"on_each_member's_sign": {"agree": 4, "disagree": 0}, "on_each_pair's_order": {"agree": 6, "disagree": 0}, "mean_difference": -0.095, "mean_absolute_difference_as_percent_of_the_mean_size": 0.0, "mean_absolute_difference_in_changes_between_members_as_percent_of_their_mean_size": 6.7}, "PBEsol against r²SCAN": {"on_each_member's_sign": {"agree": 4, "disagree": 0}, "on_each_pair's_order": {"agree": 6, "disagree": 0}, "mean_difference": -0.0525, "mean_absolute_difference_as_percent_of_the_mean_size": 0.0, "mean_absolute_difference_in_changes_between_members_as_percent_of_their_mean_size": 5.2}}}, {"quantity": "shift from the substrate's own line, of a surface atom that the species has changed, in eV", "methods_and_checks": ["Plane-wave PAW DFT in VASP 6.6.1, as the difference of total energies with and without a core hole, corrected on a surface for the hole's periodic images. Each functional takes the same structure, which r²SCAN+rVV10 in our DFT code relaxed, mostly from a learned potential's proposal. Each element's binding energies are tied to one measured line, so the functionals' agreement on their size shows little, and it's their changes between members that test them. The runs have a frozen core, and on our test molecules r²SCAN's 2p shifts of Al, Si, P and S were on average 6 to 7% larger than all-electron PySCF's, by up to 0.6 eV, and some metals' were off by as large a share or more. A small shift whose initial- and final-state parts nearly cancel can be off by a larger one. A member with unlike atoms of an element gives the sort that its note names. Unless the quantity names an element, that atom can be of another element from one member to the next, as the one that binds comes first. Outside metals each face has its own zero, its vacuum level, so a change of binding energy between faces includes that of their potentials, and spectra wouldn't show it as it stands. Members can differ in their site and coverage, and their own records have the known errors."], "members": [{"member": "EtOH", "note": "3d5/2 of surface Mo bonded to O and 10 Mo, and to O of the species", "r²SCAN": 0.3, "RPBE": 0.24, "PBEsol": 0.25}, {"member": "EtSH", "note": "3d5/2 of surface Mo bonded to O and 10 Mo, and to S of the species; its sort is unchecked against measurements", "r²SCAN": 0.24, "RPBE": 0.19, "PBEsol": 0.19}, {"member": "EtCOOH", "note": "3d5/2 of surface Mo bonded to O and 10 Mo, and to O of the species; its sort is unchecked against measurements", "r²SCAN": 0.3, "RPBE": 0.25, "PBEsol": 0.26}, {"member": "EtI", "note": "3d5/2 of surface Mo bonded to O and 10 Mo, and to I of the species; its sort is unchecked against measurements", "r²SCAN": 0.2, "RPBE": 0.15, "PBEsol": 0.16}], "agreement": {"margin": 0.1, "all methods": {"on_each_member's_sign": {"agree": 4, "disagree": 0}, "on_each_pair's_order": {"agree": 0, "disagree": 0, "too_close_to_tell": 6}}, "RPBE against r²SCAN": {"on_each_member's_sign": {"agree": 4, "disagree": 0}, "on_each_pair's_order": {"agree": 0, "disagree": 0, "too_close_to_tell": 6}, "mean_difference": -0.0525, "mean_absolute_difference_as_percent_of_the_mean_size": 20.2, "mean_absolute_difference_in_changes_between_members_as_percent_of_their_mean_size": null}, "PBEsol against r²SCAN": {"on_each_member's_sign": {"agree": 4, "disagree": 0}, "on_each_pair's_order": {"agree": 0, "disagree": 0, "too_close_to_tell": 6}, "mean_difference": -0.045, "mean_absolute_difference_as_percent_of_the_mean_size": 17.3, "mean_absolute_difference_in_changes_between_members_as_percent_of_their_mean_size": null}}}]}